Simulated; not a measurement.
{"formula": "CrNi5", "space_group": "Cmmm", "property": "magnetocrystalline anisotropy and orbital moments", "method": {"name": "r²SCAN with spin–orbit coupling, in the projected form, by second variation, summed by tetrahedra", "program": "dft", "known_error": "On 20 ferromagnetic metals in our tests, given their measured structures and orders, it had the measured easy direction for 16 and the anisotropy constant within a factor of two for 10, but another order can reverse its sign. r²SCAN has no unique form for spins that can tilt. On 60 random magnets with small cells, in the DFT code but with smearing, older PAW data and coarser k-meshes, the spin–orbit part in its multicollinear form, which we trust less, differed from the projected form's by a median of 21%, and had the other sign for 6. In the projected form, second variation came within 10% of self-consistent runs for 56 of the 58 of those that had both."}, "notes": ["The anisotropy field is 2K/M, the magnetic hardness is √(K/μ₀M²), and the bound on the energy product is for a coercivity as large as that field.", "The anisotropy is for 0 K, and includes the dipolar energy. We haven't tested the orbital moments against measurements.", "An element's sites are numbered as they come in the structure.", "The remaining notes are on the crystal's structure and ground state.", "r²SCAN puts the magnetic metals Cr, Fe and Co too low in energy beside many of their compounds, so one that has been made can seem unstable, most of all where that element is among its competing phases.", "r²SCAN can give a metal moments that are too large, or that the real one lacks, and can choose the wrong order."], "caution": "The crystal's structure or ground state is in some doubt; see the notes after the results.", "values": {"anisotropy_constant_MJ_per_m3": 0.2, "anisotropy_energy_meV_per_magnetic_atom": 0.013, "easy_axis": "c", "hard_axis": "a", "direction_is_clear_of_the_k_point_error": true, "anisotropy_field_T": 0.54, "magnetic_hardness_parameter": 0.54, "bound_on_the_energy_product_kJ_per_m3": 168, "spin_magnetisation_T": 0.92, "orbital_moments_μB": {"spins along c": {"Cr": 0.008, "Ni1": 0.021, "Ni2": 0.027, "Ni3": 0.027}, "spins along b": {"Cr": 0.001, "Ni1": 0.019, "Ni2": 0.035, "Ni3": 0.029}}}, "structure": {"cell": {"a": 3.505, "b": 10.517, "c": 3.528}, "sites": [["Cr", "2a", 0, 0, 0], ["Ni", "2c", 0.5, 0, 0.5], ["Ni", "4i", 0, 0.3333, 0], ["Ni", "4j", 0, 0.1688, 0.5]], "relaxed_in": "r²SCAN", "starting_structure": "a calculated one from the Alexandria database"}, "ground_state": {"method": "r²SCAN", "program": "dft", "energy_above_hull_meV_per_atom": 28, "magnetic_order": "ferromagnetic", "kind_of_order_is_decided_in_this_method": false}, "notes_on_the_results": {"notes": ["Spin–orbit coupling is added to the collinear state by second variation. In r²SCAN the spin moments within atomic spheres are Cr 2.41, Ni1 0.61, Ni2 0.58, Ni3 0.53 μB. The magnetic atoms are taken to be those of Cr, Ni1, Ni2 and Ni3.", "The easiest direction is c. Spins along b cost 0.0133 meV per magnetic atom more, and along a, the hardest, 0.0533. The barrier between the first two is K = 0.196 MJ/m³, to within about 0.048 from the k-points and how they are summed.", "In meV per magnetic atom, the energy along b less that along c is made of +0.0078 from spin–orbit coupling in second variation with smearing, +0.0031 from removing the smearing and +0.0024 from the dipolar fields between the atoms (without a sample's shape). Half the change in each element's spin–orbit energy is Cr −0.0037, Ni +0.0120. That splits what two elements cause together equally between them, and would add up to the first part if second order were exact.", "Orbital moments are means over a site's atoms, projected on orthogonalised (Löwdin) atomic orbitals, in second variation, and positive where parallel to the atom's spin.", "The dipolar part is summed over the spin density of the run without spin–orbit coupling. It leaves out each atom's field on itself, taking an atom to be all the points that lie nearest to it.", "In its projected form, r²SCAN sees the spin density only along the direction that is being tested, so a tilt of the spins away from that direction has no exchange field.", "The finest k-mesh has 4,608 points. The directions' energies are summed on it by tetrahedra, which have no smearing but converge more slowly with the k-mesh. The density, the spin and orbital moments and the elements' shares have a Gaussian smearing of 0.1 eV. The PAW data and the cutoff, of 528 eV, are the defaults of the DFT code.", "The remaining notes are on the crystal's structure and ground state.", "The magnetic order is undecided, since the lowest states are too close to rank with confidence."]}, "run_times": {"this_property": ["r²SCAN single point (6 atoms, 576 k-points, spin-polarised): 23 s on 4 vCPUs (Intel Xeon).", "NumPy and SciPy, dipolar sum over the spin density: 2 s on 4 vCPUs (Intel Xeon).", "r²SCAN single point with force-theorem magnetic anisotropy, continued from the converged state (6 atoms, 576 k-points, 4,608-point k-mesh for the non-self-consistent bands, spin-polarised): 3.1 min on 4 vCPUs (Intel Xeon).", "Together these used 14 vCPU-minutes."]}}